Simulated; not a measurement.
{"formula": "Hf2ZrNi4Ge2Si2", "space_group": "Immm", "property": "relaxed structure and formation energy", "method": {"name": "r²SCAN", "program": "dft", "known_error": "On alloys and other crystals with few anions or none in our tests, it missed measured formation enthalpies by 0.05 eV per atom and volumes by 1.5% on average. Its competing phases and elements may have used any of our builds. Put on one zero, their energies agreed within 0.13 meV per atom in nine of ten, but about one magnetic run in fifty ended in another state."}, "notes": ["A learned potential took the relaxation's first steps, and DFT finished it. No distortion of lower symmetry was looked for, except any that an order of spins or orbitals brings, so the crystal may be unstable against one.", "The values with spin–orbit coupling rest on a further run, with no atom moved. All the others leave it out.", "The hull is built from a list of measured and predicted phases of these elements, in the same method. Most of those were relaxed by a learned potential and then loosely by DFT, which in a few left the potential's cell as it was.", "In our tests the cohesive energies of 22 transition metals missed by 0.4 eV per atom on average, and a compound carries its elements' errors in proportion.", "The states at the Fermi level are averaged over about 0.1 eV.", "Our list of phases has no other structure of this formula, so none was compared."], "values": {"formation_energy_eV_per_atom": -0.841, "energy_above_hull_meV_per_atom": 0, "cohesive_energy_eV_per_atom": 5.76, "band_gap_eV": 0.0, "states_at_fermi_level_per_eV_per_atom": 0.18, "unenhanced_sommerfeld_coefficient_mJ_per_K2_per_mol_of_atoms": 0.42, "density_g_per_cm3": 9.33, "volume_Å3_per_atom": 14.31, "magnetic_order": "none", "formation_energy_with_spin_orbit_eV_per_atom": -0.841, "band_gap_with_spin_orbit_eV": 0.0, "states_at_fermi_level_with_spin_orbit_per_eV_per_atom": 0.18, "dimensions_of_bonding": 3, "is_polar": false, "nearest_neighbours_Å": {"Ni–Si": 2.35, "Ni–Ge": 2.4, "Hf–Ni": 2.73, "Zr–Si": 2.73}, "neighbours": {"Hf": "6 Ni (2 at 2.73 and 4 at 2.81 Å), 2 Si at 2.78 Å, 4 Ge at 2.83 Å, 1 Hf at 3.28 Å and 2 Zr at 3.61 Å [2 more Si at 3.39 Å]", "Zr": "2 Si at 2.73 Å, 4 Ge at 2.73 Å, 8 Ni at 3.27 Å and 4 Hf at 3.61 Å", "Ni": "3 Si at 2.35 Å, 1 Ge at 2.40 Å, 3 Ni (1 at 2.55 and 2 at 2.69 Å), 3 Hf (1 at 2.73 and 2 at 2.81 Å) and 2 Zr at 3.27 Å", "Ge": "2 Ni at 2.40 Å, 1 Ge at 2.55 Å, 2 Zr at 2.73 Å and 4 Hf at 2.83 Å", "Si": "6 Ni at 2.35 Å, 1 Zr at 2.73 Å and 2 Hf at 2.78 Å"}, "shortest_distances_of_other_pairs_Å": {"Zr–Zr": 3.85, "Si–Si": 3.85, "Ge–Si": 3.86}, "lowest_mixture_of_other_formulas": [{"formula": "Hf3Ni4Ge2Si2", "space_group": "Immm", "share_of_atoms": 0.667, "formation_energy_eV_per_atom": -0.807, "structure_is_from": "OQMD"}, {"formula": "Zr3Ni4Ge2Si2", "space_group": "Immm", "share_of_atoms": 0.333, "formation_energy_eV_per_atom": -0.864, "structure_is_from": "OQMD"}], "energy_above_that_mixture_meV_per_atom": -15}, "structure": {"cell": {"a": 3.85, "b": 6.421, "c": 12.735}, "sites": [["Hf", "4i", 0, 0, 0.3711], ["Zr", "2b", 0, 0.5, 0.5], ["Ni", "8l", 0, 0.1989, 0.1812], ["Ge", "4g", 0, 0.3013, 0], ["Si", "4j", 0.5, 0, 0.214]], "relaxed_in": "r²SCAN", "before_relaxation": {"source": "a calculated one from the Open Quantum Materials Database", "space_group": "Immm", "cell": {"a": 3.873, "b": 6.461, "c": 12.819}, "sites": [["Hf", "4i", 0, 0, 0.371], ["Zr", "2b", 0, 0.5, 0.5], ["Ni", "8l", 0, 0.199, 0.1808], ["Ge", "4g", 0, 0.3011, 0], ["Si", "4j", 0.5, 0, 0.2141]]}}, "notes_on_the_results": {"notes": ["The formation energy is relative to hcp Hf, ω-Zr (lower in r²SCAN than its usual form), ferromagnetic fcc Ni, diamond Ge and diamond Si.", "No lower state came from starting with parallel spins.", "It has no gap, as the valence and conduction bands overlap, by at least 0.39 eV.", "With spin–orbit coupling it has no gap, as the valence and conduction bands overlap by at least 0.36 eV. Without it there is none, as they overlap by at least 0.39 eV. The two overlaps come from different k-points, so a change in them needn't all be the coupling's."]}, "run_times": {"relaxation_and_ground_state": ["The learned potential PET-OMat, first guess at the structure, which DFT may not use (11 atoms): 8 s on 4 vCPUs (Intel Xeon).", "r²SCAN single point, 4 runs (11 atoms): from 16 s (192 k-points, light settings) to 29 s (192 k-points, spin-polarised, light settings) on 4 vCPUs (Intel Xeon), summing to 95 s.", "r²SCAN single point (11 atoms, 648 k-points): 8 s on 16 vCPUs (Intel Xeon).", "r²SCAN relaxation (11 atoms, 135 k-points, 5 steps): 25 s on 4 vCPUs (Intel Xeon).", "r²SCAN relaxation (11 atoms, 240 k-points, 4 steps): 10 s on 16 vCPUs (Intel Xeon).", "r²SCAN single point with band energies, 2 runs (11 atoms, 288 k-points): 14 s (bands at 233 k-points) and 31 s (bands at 769 k-points) on 16 vCPUs (Intel Xeon).", "r²SCAN single point with band energies, 2 runs (11 atoms, 288 k-points): 28 s (bands at 25 k-points) and 29 s (bands at 27 k-points) on 4 vCPUs (Intel Xeon).", "r²SCAN single point with density of states (11 atoms, 135 k-points, 1,080-point k-mesh for the density of states): 11 s on 16 vCPUs (Intel Xeon).", "r²SCAN+SOC single point with density of states (11 atoms, 135 k-points, 1,080-point k-mesh for the density of states): 46 s on 16 vCPUs (Intel Xeon).", "r²SCAN+SOC single point with band energies (11 atoms, 135 k-points, bands at 12 k-points): 18 s on 16 vCPUs (Intel Xeon).", "Together these used 49 vCPU-minutes."]}}